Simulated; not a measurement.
{"formula": "Ba3NbF10", "space_group": "Cmcm", "property": "band gap", "method": {"name": "HSE06, without phonons or spin–orbit coupling", "program": "dft", "known_error": "In our one test on a magnet of a 4d or 5d metal HSE06's gap was about 2 eV wider than the measured one, and in 44 magnetic insulators of 3d metals it missed by 0.7 eV on average."}, "notes": ["The least direct gap is taken within one spin.", "Excitations within a partly filled d shell can absorb light far below this gap.", "An atomic sphere holds only a third to three quarters of a 4d or 5d ion's spin.", "Coordinates of k are in the reciprocal axes of the conventional cell.", "The remaining notes are on the crystal's structure and ground state.", "r²SCAN can choose the wrong magnetic order, or give one to a crystal that really has none."], "caution": "The crystal's structure or ground state is in some doubt; see the notes after the results.", "structure": {"cell": {"a": 10.992, "b": 13.168, "c": 6.066}, "sites": [["Ba", "4c", 0, 0.1127, 0.25], ["Ba", "8g", 0.2135, 0.3877, 0.25], ["Nb", "4c", 0, 0.6804, 0.25], ["F", "8e", 0.1387, 0, 0], ["F", "8f", 0, 0.3953, 0.0387], ["F", "8g", 0.1618, 0.5979, 0.25], ["F", "16h", 0.1172, 0.234, 0.5397]], "relaxed_in": "r²SCAN", "starting_structure": "a guess, made by putting other elements into another crystal's structure, and relaxing or resizing it with learned potentials"}, "values": {"band_gap_eV": 3.52, "gap_type": "indirect, but nearly direct", "valence_top_at": "zone-boundary point k = (0, 0, 0.5)", "conduction_bottom_at": "zone-boundary point k = (0, 1, 0)", "least_direct_gap_eV": 3.54, "least_direct_gap_at": "zone-boundary point k = (0, 1, 0)", "sizes_of_the_largest_moments_within_atomic_spheres_μB": {"Nb": 0.51}}, "ground_state": {"method": "r²SCAN", "program": "dft", "energy_above_hull_meV_per_atom": 0, "band_gap_eV": 1.98, "magnetic_order": "ferromagnetic", "kind_of_order_is_decided_in_this_method": false}, "notes_on_the_results": {"notes": ["Both edges belong to the majority spin.", "The remaining notes are on the crystal's structure and ground state.", "The magnetic order is undecided, since the lowest states are too close to rank with confidence.", "The gap depends on the order: in r²SCAN and on the same k-points, another state, with opposed spins and no net moment, has a gap that is 0.06 eV wider."]}, "run_times": {"this_property": ["HSE06 single point with band energies (28 atoms, 16 k-points, bands at 1 k-point, spin-polarised): 72 s on 16 vCPUs (AMD EPYC)."]}}